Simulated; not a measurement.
{"conductor": "CuAl2 (θ phase)", "boundary": "(101)[010] symmetric tilt boundary", "disorientation_deg": 77, "guest": "Ti in place of Cu", "series": ["The resistance that guests add to the (101)[010] symmetric tilt boundary of CuAl2 (θ phase)", "The resistance that Ti adds to conductors' grain boundaries"], "method": "Landauer transmission at zero bias between two semi-infinite perfect crystals, from plane-wave PAW DFT in our DFT code, in r²SCAN, PBEsol and LAK (the meta-GGA of Lebeda, Aschebrock and Kümmel), all on one structure. The junction's potential comes from a slab of 324 atoms, with about 15 Å or more of each crystal, k-points that span 38 Å or more, a Gaussian smearing of 0.1 eV and no search for lower electronic states. Each crystal's potential comes from a bulk run of its own. The plane waves fade out smoothly around 450 eV in r²SCAN, 360 eV in PBEsol and 570 eV in LAK. The conductance per area, G, is averaged over the electrons' energies at 300 K, with the atoms at rest, and is summed over 419 inequivalent k-points in r²SCAN, which the program refined. With G₁ and G₂ the perfect crystals' ballistic conductances, the specific resistance is 1/G − (1/G₁ + 1/G₂)/2, a formula that takes the arriving electrons' directions to be randomised. 1 fΩ m² is 10⁻¹⁵ Ω m². Those sizes and methods are of the cell with 1.08 guests per nm². The clean boundary has the same cutoffs, in its own repeat.", "structure_found_by": "The clean boundary is flat, ordered and at 0 K. 2,770 trials on interatomic potentials, ranked by the learned potential PET-MAD, proposed its forms, at the crystal's own composition. r²SCAN relaxed the best in a periodic bicrystal, whose boundaries are about 13 Å apart, and this is the lowest that ended soundly, or the simplest that ties with it. It was then set between two perfect crystals at r²SCAN's lattice, which were held at the offset of that bicrystal's grains, and r²SCAN relaxed the 21 Å between them again, in a slab with about 7 Å or more of each. At 1.08 guests per nm², a learned potential proposed the guest's sites, r²SCAN relaxed 6 of them, and the lowest sound one was taken. Every cell was relaxed as a bicrystal with guests at one of its two boundaries, whose grains could part and slide, and then between perfect crystals as the clean one was. The guests are an ordered array, and not a random one. The dilute guest had no moment over 0.1 μB, so no cell has spin.", "tests": "On 15 ordered grain boundaries in 11 conductors, 25 Å of each crystal in the slab changed the resistance by at most 0.5%. Relaxing a region about 10 Å thicker around each of those boundaries changed its resistance by at most 2%. As a second code, SIESTA with TBtrans repeated 200 of our smaller ordered boundaries in PBEsol, on the same structures and by the same formula. Of those, 95 had a guest, and 183 were drawn at random. It gave no result on 2 more. Our DFT code's whole resistance differed from SIESTA's by a median 1.3%, and by at most 20%. In seven null tests, in which the guest was the host's own atom in a shaken supercell, the resistance came within 1.5% of the clean boundary's, and our margin for a real change is twice that. Without the refined run, what the guests add in the main method moved by a median 0.2% of the clean boundary's resistance, and by at most 3%, in 51 cells of 19 cases. A null test at copper's coherent twin was then 3.6% off, so without that run the margin is 7% at a boundary that reflects under a tenth.", "lab_check": "We found no usable measurement of what a known amount of an impurity adds to a boundary's resistance. On elemental metals' clean boundaries this method missed its lab check, as in earlier studies, since real polycrystals resisted up to several times as much.", "the_dilute_site": {"about": "In r²SCAN, PBEsol and RPBE, on r²SCAN's structures, scaled to each method's lattice, at a fixed length and at 0 K. A negative energy favours the boundary over the guest's lowest such site in the bulk. In 20 tests, twice the area moved such an energy by about 0.04 eV on average (3 to 6% of the mean size), and by 0.2 eV at most. The lab check above isn't of these energies.", "sort": "in place of Cu", "distance_from_the_boundary's_plane_A": 1.26}, "by_coverage": [{"guests_per_nm2": 1.08, "guests'_spacing_along_their_rows_and_between_those_A": [9.8, 9.5], "doubts": ["Some of these results are doubtful; see the notes after them."], "results": {"r²SCAN": {"specific_resistance_fOhm_m2": 0.859, "conductance_per_fOhm_m2": 0.5312, "perfect_crystal's_ballistic_conductance_per_fOhm_m2": 0.977, "percent_of_channels_reflected": 45.6, "program's_estimate_of_the_k_sum's_error_in_the_conductance_percent": 0.8}, "PBEsol": {"specific_resistance_fOhm_m2": 0.803, "conductance_per_fOhm_m2": 0.5581, "perfect_crystal's_ballistic_conductance_per_fOhm_m2": 1.01, "percent_of_channels_reflected": 44.8, "program's_estimate_of_the_k_sum's_error_in_the_conductance_percent": 0.8}, "LAK": {"specific_resistance_fOhm_m2": 0.879, "conductance_per_fOhm_m2": 0.52, "perfect_crystal's_ballistic_conductance_per_fOhm_m2": 0.957, "percent_of_channels_reflected": 45.7, "program's_estimate_of_the_k_sum's_error_in_the_conductance_percent": 0.8}}, "clean_boundary's_specific_resistance_fOhm_m2": {"r²SCAN": 0.669, "PBEsol": 0.637, "LAK": 0.677}, "added_resistance_fOhm_m2": {"r²SCAN": 0.19, "PBEsol": 0.166, "LAK": 0.202}, "added_as_percent_of_the_clean": {"r²SCAN": 28, "PBEsol": 26, "LAK": 30}, "agreement": "All 3 methods with a value have it raise the resistance, by 26% to 30%.", "in_r²SCAN": {"guest's_neighbours_within_1.25_times_its_shortest_bonds_A": {"Al": [2.56, 2.57, 2.72, 2.73, 2.81, 2.84, 2.88, 2.95, 3.1], "Cu": [3.0, 3.13, 3.13]}, "widening_over_the_clean_boundary_A": 0.15, "grains'_slide_from_the_start_A": 0.18, "largest_change_in_a_distance_under_3.5_A_from_the_start_A": 0.11, "guest's_Bader_charge_e": "left out, as the program doubted its basins"}, "notes_on_the_results": {"doubts": ["In r²SCAN and PBEsol and LAK this cell or the clean one lacks the second, refined self-consistent run, so their difference is less sure."]}}], "the_boundary": {"about": "In r²SCAN, for the clean boundary in the periodic bicrystal. A bond joins unlike atoms within 3.2 Å. An atom is disturbed if its neighbours lie, as a root mean square, over a tenth of the shortest bond from their places in either grain. So small an energy is sensitive to the k-points. ", "lattice_constants_A": [6.001, 6.001, 4.8], "energy_J_m2": 0.232, "excess_volume_A3_per_A2": 0.16, "repeat's_area_A2": 23.1, "the_boundary's_plane_is": "a mirror", "disturbed_atoms_per_nm2": 13.0, "net_bonds_missing_per_nm2": 0.0, "shortest_distances_A": {"bicrystal": {"Al–Al": 2.66, "Al–Cu": 2.4, "Cu–Cu": 2.41}, "bulk": {"Al–Al": 2.7, "Al–Cu": 2.56, "Cu–Cu": 2.4}}}, "structure_at_1.08_guests_per_nm2": {"guest's_place_among_the_atoms_between_counted_from_0": 59, "repeat_in_the_plane_A": [[9.0021, -3.8423, 0.0], [6.0014, 7.6847, 0.0]], "lower_crystal": {"fills_the_heights_below_A": 2.884, "vectors_A": [[3.0007, 3.8423, 0.0], [-3.0007, 3.8423, 0.0], [0.0, 2.9978, 3.7484]], "atoms_A": [["Cu", -2.995, 8.43, 7.569], ["Cu", -2.995, 9.929, 9.443], ["Al", 0.961, 6.934, 7.229], ["Al", -3.951, 7.582, 9.783], ["Al", -2.04, 6.083, 7.909], ["Al", -0.95, 8.433, 9.103]]}, "atoms_between_A": [["Al", 9.967, 0.085, 3.466], ["Al", 6.971, 3.93, 3.48], ["Al", 12.969, 3.928, 3.469], ["Al", 3.968, 0.084, 3.477], ["Cu", 6.0, 1.592, 3.812], ["Cu", 12.009, 1.585, 3.809], ["Cu", 9.008, 5.431, 3.817], ["Cu", 9.011, -2.262, 3.816], ["Al", 6.961, -0.758, 4.155], ["Al", 3.962, 3.093, 4.173], ["Al", 9.964, 3.087, 4.159], ["Al", 6.97, 6.929, 4.166], ["Al", 8.045, 1.59, 5.327], ["Al", 5.055, 5.437, 5.362], ["Al", 11.049, 5.43, 5.345], ["Al", 2.062, 1.584, 5.359], ["Cu", 6.012, 3.089, 5.693], ["Cu", 12.021, 3.08, 5.678], ["Cu", 3.014, -0.752, 5.693], ["Cu", 9.011, -0.767, 5.675], ["Al", 5.063, 0.734, 6.032], ["Al", 11.065, 0.736, 6.014], ["Al", 8.057, 4.589, 6.038], ["Al", 8.067, -3.122, 6.031], ["Al", 9.96, 3.097, 7.17], ["Al", 6.96, -0.778, 7.199], ["Al", 3.985, 3.088, 7.224], ["Al", 6.986, 6.929, 7.262], ["Cu", 9.038, 0.768, 7.505], ["Cu", 12.024, 4.603, 7.544], ["Cu", 6.004, 4.6, 7.575], ["Cu", 3.025, 0.727, 7.588], ["Al", 9.97, -1.624, 7.867], ["Al", 6.97, 2.252, 7.886], ["Al", 12.948, 2.226, 7.901], ["Al", 3.985, -1.611, 7.904], ["Al", 5.072, 0.743, 9.111], ["Al", 8.015, -3.104, 9.129], ["Al", 8.02, 4.582, 9.126], ["Al", 10.999, 0.775, 9.146], ["Cu", 3.098, 2.275, 9.423], ["Cu", 8.992, 2.318, 9.436], ["Cu", 6.0, 6.1, 9.481], ["Cu", 6.017, -1.605, 9.536], ["Al", 7.997, 0.083, 9.575], ["Al", 10.976, 3.774, 9.628], ["Al", 2.045, -0.138, 9.81], ["Al", 5.075, 3.757, 9.814], ["Al", 10.132, -1.597, 10.727], ["Al", 12.898, 2.211, 10.857], ["Al", 6.984, 2.254, 10.946], ["Al", 9.842, 5.951, 10.967], ["Cu", 8.954, -3.814, 11.37], ["Cu", 5.912, 0.006, 11.377], ["Cu", 2.983, 3.798, 11.388], ["Al", 7.775, -1.501, 11.496], ["Al", 10.05, 2.263, 11.668], ["Al", 6.933, 5.262, 11.719], ["Al", 3.79, 1.385, 11.78], ["Ti", 11.964, 4.471, 12.065], ["Al", 10.438, -0.569, 13.23], ["Al", 7.843, 2.968, 13.303], ["Cu", 8.867, 5.263, 13.315], ["Al", 13.956, 2.809, 13.323], ["Cu", 11.783, 1.609, 13.319], ["Cu", 5.786, 1.535, 13.347], ["Al", 4.838, -0.944, 13.349], ["Al", 1.799, -0.11, 13.359], ["Al", 4.693, 3.766, 13.418], ["Cu", 8.737, -2.4, 13.465], ["Al", 7.686, -0.035, 13.817], ["Al", 10.679, 3.682, 14.144], ["Al", 3.669, 1.436, 14.891], ["Al", 6.722, 5.253, 14.963], ["Al", 6.716, -2.449, 14.977], ["Al", 9.637, 1.374, 15.083], ["Cu", 11.766, -0.033, 15.259], ["Cu", 14.829, 3.767, 15.367], ["Cu", 5.721, -0.017, 15.375], ["Cu", 8.674, 3.815, 15.425], ["Al", 9.702, -1.575, 15.69], ["Al", 6.645, 2.284, 15.703], ["Al", 3.64, -1.541, 15.727], ["Al", 12.677, 2.267, 15.746], ["Al", 4.763, 3.777, 16.87], ["Al", 7.781, -0.09, 16.885], ["Al", 1.789, -0.062, 16.899], ["Al", 10.764, 3.758, 16.934], ["Cu", 2.741, 2.288, 17.176], ["Cu", 5.742, -1.577, 17.205], ["Cu", 5.741, 6.106, 17.226], ["Cu", 8.712, 2.265, 17.259], ["Al", 4.765, 0.797, 17.546], ["Al", 7.778, -3.074, 17.551], ["Al", 10.782, 0.769, 17.557], ["Al", 7.775, 4.626, 17.615], ["Al", 9.695, -1.569, 18.734], ["Al", 3.705, -1.554, 18.757], ["Al", 12.699, 2.272, 18.756], ["Al", 6.675, 2.253, 18.772], ["Cu", 2.727, 0.788, 19.082], ["Cu", 11.732, 4.618, 19.094], ["Cu", 5.731, 4.614, 19.097], ["Cu", 8.732, 0.761, 19.106], ["Al", 3.699, 3.114, 19.411], ["Al", 6.687, -0.729, 19.437], ["Al", 6.697, 6.962, 19.436], ["Al", 9.681, 3.109, 19.464], ["Al", 4.779, 0.775, 20.613], ["Al", 7.774, -3.077, 20.626], ["Al", 7.775, 4.618, 20.631], ["Al", 10.784, 0.76, 20.625], ["Cu", 8.734, -0.734, 20.964], ["Cu", 2.736, -0.717, 20.962], ["Cu", 11.735, 3.113, 20.959], ["Cu", 5.73, 3.118, 20.966], ["Al", 7.767, 1.614, 21.306], ["Al", 1.775, 1.628, 21.292], ["Al", 10.775, 5.466, 21.299], ["Al", 4.771, 5.465, 21.303], ["Al", 6.681, -0.724, 22.484], ["Al", 6.681, 6.963, 22.48], ["Al", 9.679, 3.121, 22.482], ["Al", 3.679, 3.12, 22.484], ["Cu", 8.727, -2.225, 22.834], ["Cu", 8.727, 5.468, 22.835], ["Cu", 11.722, 1.62, 22.836], ["Cu", 5.724, 1.622, 22.837], ["Al", 9.682, 0.119, 23.179], ["Al", 3.685, 0.125, 23.172], ["Al", 12.682, 3.963, 23.176], ["Al", 6.683, 3.964, 23.177]], "upper_crystal": {"fills_the_heights_above_A": 23.764, "vectors_A": [[-3.0007, -3.8423, 0.0], [3.0007, -3.8423, 0.0], [0.0, -2.9978, 3.7484]], "atoms_A": [["Cu", -0.278, 6.121, 17.205], ["Cu", -0.278, 4.622, 19.079], ["Al", -4.235, 7.616, 16.864], ["Al", 0.677, 6.968, 19.419], ["Al", -1.234, 8.467, 17.545], ["Al", -2.323, 6.117, 18.739]]}}, "run_times": ["r²SCAN relaxation between two leads, in our DFT code (57 atoms): 10 s on one H200.", "r²SCAN relaxation of a bicrystal and its third vector, in our DFT code (168 atoms): 86 s on 32 vCPUs (AMD EPYC).", "r²SCAN relaxation of a bicrystal and its third vector, in our DFT code (168 atoms): 11 s on one H200.", "r²SCAN relaxation between two leads, in our DFT code (228 atoms): 191 s on 32 vCPUs (AMD EPYC).", "r²SCAN transmission in our DFT code (324 atoms): 357 s on one H100.", "PBEsol transmission in our DFT code (324 atoms): 284 s on one H100.", "LAK transmission in our DFT code (324 atoms): 475 s on one H100.", "r²SCAN transmission in our DFT code (81 atoms): 820 s on 32 vCPUs (Intel Xeon).", "PBEsol transmission in our DFT code (81 atoms): 2,052 s on 32 vCPUs (Intel Xeon).", "LAK transmission in our DFT code (81 atoms): 1,171 s on 32 vCPUs (AMD EPYC)."]}